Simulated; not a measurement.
{"formula": "Na2Be4(B2O5)(BO3)2", "space_group": "P1", "property": "relaxed structure and ground state", "method": {"name": "HSE06", "program": "VASP 6.6.1", "in_general": "The crystal is relaxed with density functional theory in VASP, a plane-wave PAW code, using HSE06, a hybrid functional with a quarter of exact exchange at short range, with spin. DFT starts from a learned potential's guess (PET-MAD or PET-OMat) where that lies near the starting structure, and from the starting structure too where the guess goes far. A few collinear magnetic orders are tried wherever a moment survives, and the relaxation keeps the starting symmetry unless such an order lowers it. All this is at 0 K, for perfectly ordered crystals, without zero-point energy, spin–orbit coupling, a Hubbard U or long-range dispersion forces. VASP gives the energies, forces and stresses, and our own optimiser moves the atoms and the cell, with the stress corrected for the finite cutoff."}, "values": {"volume_Å3_per_atom": 9.63, "density_g_per_cm3": 2.47, "formation_energy_eV_per_atom": -2.605, "magnetic_order": "none"}, "structure": {"cell": {"a": 8.821, "b": 12.827, "c": 15.245, "alpha": 89.94, "beta": 89.98, "gamma": 69.77}, "sites": [["Na", "1a", 0, 0, 0], ["Na", "1a", 0.0002, 0.5045, 0.6593], ["Na", "1a", 0.021, 0.4391, 0.2009], ["Na", "1a", 0.0267, 0.9531, 0.5317], ["Na", "1a", 0.1148, 0.5414, 0.8992], ["Na", "1a", 0.12, 0.9851, 0.7598], ["Na", "1a", 0.1261, 0.4689, 0.4337], ["Na", "1a", 0.1793, 0.9123, 0.2943], ["Na", "1a", 0.475, 0.0304, 0.7923], ["Na", "1a", 0.5201, 0.4888, 0.9359], ["Na", "1a", 0.5226, 0.9601, 0.2554], ["Na", "1a", 0.5262, 0.4204, 0.4019], ["Na", "1a", 0.6224, 0.0102, 0.0387], ["Na", "1a", 0.6262, 0.5084, 0.696], ["Na", "1a", 0.6425, 0.9679, 0.5094], ["Na", "1a", 0.6571, 0.4398, 0.1561], ["Be", "1a", 0.0325, 0.793, 0.8853], ["Be", "1a", 0.0327, 0.2679, 0.0588], ["Be", "1a", 0.0435, 0.2731, 0.5492], ["Be", "1a", 0.0576, 0.7464, 0.391], ["Be", "1a", 0.096, 0.1885, 0.8878], ["Be", "1a", 0.1031, 0.6888, 0.052], ["Be", "1a", 0.1069, 0.1559, 0.3929], ["Be", "1a", 0.1107, 0.6613, 0.56], ["Be", "1a", 0.2885, 0.2957, 0.8022], ["Be", "1a", 0.3004, 0.7783, 0.6347], ["Be", "1a", 0.3092, 0.2578, 0.3053], ["Be", "1a", 0.3129, 0.7729, 0.1424], ["Be", "1a", 0.3325, 0.1809, 0.6418], ["Be", "1a", 0.3309, 0.6976, 0.806], ["Be", "1a", 0.3327, 0.1792, 0.1341], ["Be", "1a", 0.3543, 0.6567, 0.2999], ["Be", "1a", 0.5303, 0.2827, 0.0603], ["Be", "1a", 0.5377, 0.7884, 0.893], ["Be", "1a", 0.5431, 0.2572, 0.5521], ["Be", "1a", 0.5476, 0.7564, 0.3885], ["Be", "1a", 0.5892, 0.1919, 0.8924], ["Be", "1a", 0.6047, 0.6719, 0.0494], ["Be", "1a", 0.6108, 0.6779, 0.559], ["Be", "1a", 0.6171, 0.1529, 0.3859], ["Be", "1a", 0.7902, 0.2933, 0.8092], ["Be", "1a", 0.806, 0.7674, 0.1438], ["Be", "1a", 0.8055, 0.7869, 0.6372], ["Be", "1a", 0.8132, 0.2602, 0.303], ["Be", "1a", 0.8268, 0.6966, 0.8026], ["Be", "1a", 0.8312, 0.1709, 0.1375], ["Be", "1a", 0.8331, 0.1907, 0.6437], ["Be", "1a", 0.8512, 0.6602, 0.3109], ["B", "1a", 0.0608, 0.2379, 0.7216], ["B", "1a", 0.0702, 0.7264, 0.7224], ["B", "1a", 0.0764, 0.2002, 0.2229], ["B", "1a", 0.08, 0.7127, 0.2218], ["B", "1a", 0.3017, 0.2476, 0.9718], ["B", "1a", 0.3047, 0.4854, 0.0898], ["B", "1a", 0.3105, 0.7474, 0.9731], ["B", "1a", 0.3133, 0.9854, 0.9336], ["B", "1a", 0.3149, 0.4637, 0.2583], ["B", "1a", 0.3211, 0.9732, 0.1041], ["B", "1a", 0.3308, 0.9784, 0.6037], ["B", "1a", 0.3285, 0.2083, 0.4713], ["B", "1a", 0.331, 0.7098, 0.4727], ["B", "1a", 0.3389, 0.96, 0.4334], ["B", "1a", 0.3395, 0.4878, 0.761], ["B", "1a", 0.3456, 0.461, 0.5903], ["B", "1a", 0.5641, 0.7435, 0.7222], ["B", "1a", 0.5653, 0.2311, 0.7234], ["B", "1a", 0.5722, 0.2105, 0.2217], ["B", "1a", 0.5873, 0.6975, 0.2209], ["B", "1a", 0.7992, -0.0068, 0.8492], ["B", "1a", 0.8067, 0.2391, 0.9733], ["B", "1a", 0.8148, 0.7404, 0.9726], ["B", "1a", 0.8172, 0.4736, 0.5147], ["B", "1a", 0.8176, 0.2232, 0.4714], ["B", "1a", 0.8175, 0.9882, 0.6801], ["B", "1a", 0.8191, 0.4611, 0.3482], ["B", "1a", 0.8236, 0.7233, 0.4725], ["B", "1a", 0.8327, 0.9678, 0.1807], ["B", "1a", 0.8379, 0.4896, 0.8447], ["B", "1a", 0.8411, 0.4724, 0.0131], ["B", "1a", 0.8628, 0.954, 0.3508], ["O", "1a", 0.0034, 0.7141, 0.1441], ["O", "1a", 0.008, 0.1854, 0.2998], ["O", "1a", 0.0114, 0.697, 0.2993], ["O", "1a", 0.1904, 0.0258, 0.4075], ["O", "1a", 0.1998, 0.5317, 0.5639], ["O", "1a", 0.2083, 0.2507, 0.7208], ["O", "1a", 0.2103, 0.5615, 0.0336], ["O", "1a", 0.2113, 0.7478, 0.7212], ["O", "1a", 0.2086, 0.0604, 0.8795], ["O", "1a", 0.2168, 0.2239, 0.2216], ["O", "1a", 0.2195, 0.2612, 0.8946], ["O", "1a", 0.2265, 0.2419, 0.0492], ["O", "1a", 0.2259, 0.7293, 0.2241], ["O", "1a", 0.2291, 0.7569, 0.895], ["O", "1a", 0.2294, 0.7576, 0.0507], ["O", "1a", 0.2416, 0.7268, 0.5486], ["O", "1a", 0.2432, 0.2258, 0.5479], ["O", "1a", 0.247, 0.4792, 0.1745], ["O", "1a", 0.2457, 0.2166, 0.3941], ["O", "1a", 0.2524, 0.9095, 0.6298], ["O", "1a", 0.2582, 0.4251, 0.7944], ["O", "1a", 0.2624, 0.9752, 0.0188], ["O", "1a", 0.2574, 0.7024, 0.3951], ["O", "1a", 0.2874, 0.3869, 0.3114], ["O", "1a", 0.3056, 0.8976, 0.1616], ["O", "1a", 0.3579, 0.0529, 0.658], ["O", "1a", 0.3733, 0.5658, 0.8101], ["O", "1a", 0.3916, 0.048, 0.1273], ["O", "1a", 0.3912, 0.9697, 0.5182], ["O", "1a", 0.3991, 0.4701, 0.6754], ["O", "1a", 0.3997, 0.5271, 0.2863], ["O", "1a", 0.4424, 0.8863, 0.3782], ["O", "1a", 0.4428, 0.3845, 0.5355], ["O", "1a", 0.4531, 0.4135, 0.0665], ["O", "1a", 0.4626, 0.2346, 0.9738], ["O", "1a", 0.46, 0.9189, 0.9056], ["O", "1a", 0.4735, 0.724, 0.9708], ["O", "1a", 0.4853, 0.7431, 0.7993], ["O", "1a", 0.488, 0.224, 0.8006], ["O", "1a", 0.4885, 0.7035, 0.4742], ["O", "1a", 0.4905, 0.218, 0.1448], ["O", "1a", 0.493, 0.1852, 0.4721], ["O", "1a", 0.4989, 0.2122, 0.6464], ["O", "1a", 0.4993, 0.7193, 0.6464], ["O", "1a", 0.5065, 0.1878, 0.2971], ["O", "1a", 0.5093, 0.6946, 0.1438], ["O", "1a", 0.5128, 0.6942, 0.2991], ["O", "1a", 0.6917, 0.5423, 0.0344], ["O", "1a", 0.6942, 0.0625, 0.9063], ["O", "1a", 0.7052, 0.2547, 0.7233], ["O", "1a", 0.7079, 0.7617, 0.7215], ["O", "1a", 0.7176, 0.2268, 0.2217], ["O", "1a", 0.7189, 0.258, 0.8978], ["O", "1a", 0.7236, 0.0246, 0.385], ["O", "1a", 0.7275, 0.5518, 0.5711], ["O", "1a", 0.7298, 0.2422, 0.0516], ["O", "1a", 0.7338, 0.7515, 0.5478], ["O", "1a", 0.7342, 0.231, 0.3936], ["O", "1a", 0.735, 0.7458, 0.895], ["O", "1a", 0.7384, 0.2265, 0.5487], ["O", "1a", 0.7383, 0.7377, 0.0498], ["O", "1a", 0.7385, 0.7043, 0.2218], ["O", "1a", 0.7472, -0.004, 0.7629], ["O", "1a", 0.7446, 0.7277, 0.3949], ["O", "1a", 0.7506, 0.8991, 0.1594], ["O", "1a", 0.7545, 0.4639, 0.4321], ["O", "1a", 0.7578, 0.4234, 0.8159], ["O", "1a", 0.796, 0.3882, 0.2898], ["O", "1a", 0.8082, 0.9091, 0.6243], ["O", "1a", 0.846, 0.0446, 0.1227], ["O", "1a", 0.8638, 0.5665, 0.7912], ["O", "1a", 0.894, 0.0591, 0.6568], ["O", "1a", 0.9023, 0.4787, 0.9295], ["O", "1a", 0.9019, 0.5291, 0.3266], ["O", "1a", 0.9026, 0.9614, 0.2629], ["O", "1a", 0.9292, 0.3958, 0.0714], ["O", "1a", 0.9483, 0.9237, 0.8734], ["O", "1a", 0.9676, 0.4045, 0.5365], ["O", "1a", 0.9716, 0.7383, 0.9713], ["O", "1a", 0.9706, 0.2151, 0.9724], ["O", "1a", 0.9773, 0.2103, 0.4717], ["O", "1a", 0.9749, 0.8775, 0.4003], ["O", "1a", 0.9845, 0.2364, 0.6441], ["O", "1a", 0.9881, 0.2263, 0.7987], ["O", "1a", 0.989, 0.6906, 0.4735], ["O", "1a", 0.995, 0.7255, 0.8006], ["O", "1a", 1.0004, 0.7052, 0.6476], ["O", "1a", 1.0003, 0.1982, 0.145]], "relaxed_in": "HSE06", "starting_structure": "a measured one from the Crystallography Open Database", "before_relaxation": {"space_group": "P1", "cell": {"a": 8.844, "b": 12.735, "c": 15.25, "alpha": 89.93, "beta": 89.99, "gamma": 69.72}, "sites": [["Na", "1a", 0, 0, 0], ["Na", "1a", 0.0025, 0.5098, 0.6592], ["Na", "1a", 0.0174, 0.4469, 0.1992], ["Na", "1a", 0.0224, 0.9625, 0.5289], ["Na", "1a", 0.1113, 0.5504, 0.8976], ["Na", "1a", 0.1203, 0.9934, 0.7582], ["Na", "1a", 0.124, 0.4772, 0.4324], ["Na", "1a", 0.1764, 0.9208, 0.2933], ["Na", "1a", 0.472, 0.0388, 0.7917], ["Na", "1a", 0.5167, 0.4963, 0.934], ["Na", "1a", 0.5195, 0.9737, 0.256], ["Na", "1a", 0.5231, 0.4264, 0.3996], ["Na", "1a", 0.6191, 0.0129, 0.0351], ["Na", "1a", 0.6266, 0.5157, 0.694], ["Na", "1a", 0.6404, 0.9753, 0.5073], ["Na", "1a", 0.6527, 0.4481, 0.1559], ["Be", "1a", 0.0294, 0.8028, 0.8827], ["Be", "1a", 0.0321, 0.2748, 0.0568], ["Be", "1a", 0.0405, 0.2827, 0.5473], ["Be", "1a", 0.0571, 0.751, 0.3886], ["Be", "1a", 0.0942, 0.1981, 0.8851], ["Be", "1a", 0.1, 0.6957, 0.051], ["Be", "1a", 0.1042, 0.1602, 0.3929], ["Be", "1a", 0.1083, 0.6684, 0.5578], ["Be", "1a", 0.2859, 0.3081, 0.802], ["Be", "1a", 0.2971, 0.7875, 0.6321], ["Be", "1a", 0.3056, 0.2641, 0.3047], ["Be", "1a", 0.3092, 0.7814, 0.1414], ["Be", "1a", 0.3294, 0.1906, 0.6412], ["Be", "1a", 0.3289, 0.7095, 0.8042], ["Be", "1a", 0.3299, 0.1873, 0.1324], ["Be", "1a", 0.3536, 0.662, 0.2982], ["Be", "1a", 0.5298, 0.2902, 0.0581], ["Be", "1a", 0.5354, 0.7984, 0.8928], ["Be", "1a", 0.5425, 0.2648, 0.5514], ["Be", "1a", 0.5459, 0.7662, 0.3854], ["Be", "1a", 0.5873, 0.201, 0.8906], ["Be", "1a", 0.6022, 0.6788, 0.0479], ["Be", "1a", 0.6065, 0.6871, 0.557], ["Be", "1a", 0.6148, 0.1574, 0.3841], ["Be", "1a", 0.7879, 0.3041, 0.8077], ["Be", "1a", 0.8017, 0.7743, 0.1429], ["Be", "1a", 0.8032, 0.7953, 0.6339], ["Be", "1a", 0.8116, 0.2641, 0.302], ["Be", "1a", 0.8241, 0.706, 0.8007], ["Be", "1a", 0.8313, 0.1758, 0.1346], ["Be", "1a", 0.8325, 0.1986, 0.643], ["Be", "1a", 0.8495, 0.6652, 0.3087], ["B", "1a", 0.0581, 0.2491, 0.7201], ["B", "1a", 0.0668, 0.736, 0.7201], ["B", "1a", 0.0751, 0.2052, 0.2217], ["B", "1a", 0.0776, 0.719, 0.2201], ["B", "1a", 0.2983, 0.2576, 0.9704], ["B", "1a", 0.3018, 0.4925, 0.0885], ["B", "1a", 0.3069, 0.7564, 0.9718], ["B", "1a", 0.3118, 0.9954, 0.9335], ["B", "1a", 0.3141, 0.4692, 0.2566], ["B", "1a", 0.3169, 0.982, 0.1032], ["B", "1a", 0.3259, 0.9886, 0.6025], ["B", "1a", 0.3265, 0.2142, 0.4708], ["B", "1a", 0.3291, 0.7163, 0.4704], ["B", "1a", 0.3363, 0.9676, 0.4331], ["B", "1a", 0.3386, 0.4991, 0.7599], ["B", "1a", 0.3451, 0.4696, 0.5889], ["B", "1a", 0.56, 0.7553, 0.7199], ["B", "1a", 0.5625, 0.241, 0.722], ["B", "1a", 0.5708, 0.2164, 0.22], ["B", "1a", 0.585, 0.7037, 0.2192], ["B", "1a", 0.7959, 0.003, 0.8471], ["B", "1a", 0.8056, 0.2468, 0.9714], ["B", "1a", 0.8122, 0.749, 0.9709], ["B", "1a", 0.8126, 0.482, 0.5125], ["B", "1a", 0.8151, 0.2298, 0.4704], ["B", "1a", 0.8161, 0.9964, 0.678], ["B", "1a", 0.8167, 0.4661, 0.3471], ["B", "1a", 0.8209, 0.7303, 0.4698], ["B", "1a", 0.83, 0.973, 0.179], ["B", "1a", 0.8353, 0.499, 0.8435], ["B", "1a", 0.8389, 0.4804, 0.0116], ["B", "1a", 0.8614, 0.9582, 0.3486], ["O", "1a", 0, 0.7215, 0.1423], ["O", "1a", 0.0072, 0.1879, 0.2985], ["O", "1a", 0.0105, 0.701, 0.2976], ["O", "1a", 0.1843, 0.0297, 0.4107], ["O", "1a", 0.1979, 0.5389, 0.5634], ["O", "1a", 0.2043, 0.2634, 0.7195], ["O", "1a", 0.2068, 0.5687, 0.0318], ["O", "1a", 0.2081, 0.7584, 0.719], ["O", "1a", 0.2094, 0.0693, 0.8768], ["O", "1a", 0.2144, 0.2308, 0.2205], ["O", "1a", 0.2153, 0.273, 0.893], ["O", "1a", 0.2244, 0.2505, 0.0481], ["O", "1a", 0.2242, 0.735, 0.2226], ["O", "1a", 0.2254, 0.768, 0.8933], ["O", "1a", 0.2256, 0.7662, 0.0497], ["O", "1a", 0.2391, 0.735, 0.5465], ["O", "1a", 0.2398, 0.2351, 0.5467], ["O", "1a", 0.2416, 0.4859, 0.1728], ["O", "1a", 0.2447, 0.2201, 0.3927], ["O", "1a", 0.2468, 0.9201, 0.6258], ["O", "1a", 0.2545, 0.4376, 0.7924], ["O", "1a", 0.2555, 0.9848, 0.0178], ["O", "1a", 0.2571, 0.7049, 0.3931], ["O", "1a", 0.285, 0.3937, 0.311], ["O", "1a", 0.2996, 0.9064, 0.1613], ["O", "1a", 0.3532, 0.0625, 0.658], ["O", "1a", 0.3751, 0.5769, 0.8082], ["O", "1a", 0.3909, 0.0552, 0.1254], ["O", "1a", 0.3922, 0.9803, 0.5174], ["O", "1a", 0.4007, 0.4792, 0.6742], ["O", "1a", 0.4037, 0.5311, 0.2819], ["O", "1a", 0.4402, 0.8964, 0.3763], ["O", "1a", 0.4438, 0.3934, 0.5339], ["O", "1a", 0.452, 0.4222, 0.0659], ["O", "1a", 0.46, 0.2443, 0.972], ["O", "1a", 0.4625, 0.9301, 0.9092], ["O", "1a", 0.4704, 0.7326, 0.9692], ["O", "1a", 0.4804, 0.7574, 0.7976], ["O", "1a", 0.4844, 0.235, 0.7996], ["O", "1a", 0.4855, 0.713, 0.4713], ["O", "1a", 0.4882, 0.2256, 0.1429], ["O", "1a", 0.4914, 0.1917, 0.4707], ["O", "1a", 0.4961, 0.2211, 0.645], ["O", "1a", 0.4957, 0.7302, 0.6441], ["O", "1a", 0.5042, 0.1928, 0.2956], ["O", "1a", 0.5056, 0.7025, 0.1416], ["O", "1a", 0.51, 0.7018, 0.2974], ["O", "1a", 0.6881, 0.5491, 0.0326], ["O", "1a", 0.69, 0.071, 0.9044], ["O", "1a", 0.7025, 0.2645, 0.7218], ["O", "1a", 0.7059, 0.7716, 0.7191], ["O", "1a", 0.7174, 0.2304, 0.22], ["O", "1a", 0.7169, 0.267, 0.8955], ["O", "1a", 0.72, 0.0286, 0.382], ["O", "1a", 0.722, 0.5607, 0.5693], ["O", "1a", 0.7288, 0.2491, 0.05], ["O", "1a", 0.7309, 0.7604, 0.5451], ["O", "1a", 0.7321, 0.2351, 0.3921], ["O", "1a", 0.7324, 0.755, 0.8931], ["O", "1a", 0.7364, 0.2334, 0.5482], ["O", "1a", 0.7355, 0.7455, 0.0484], ["O", "1a", 0.7384, 0.7074, 0.2192], ["O", "1a", 0.7413, 0.0055, 0.7604], ["O", "1a", 0.7425, 0.7351, 0.3914], ["O", "1a", 0.745, 0.9058, 0.1601], ["O", "1a", 0.7489, 0.4701, 0.4306], ["O", "1a", 0.753, 0.4337, 0.8154], ["O", "1a", 0.7941, 0.3926, 0.2882], ["O", "1a", 0.806, 0.9188, 0.6212], ["O", "1a", 0.8453, 0.0487, 0.1197], ["O", "1a", 0.8631, 0.5754, 0.7892], ["O", "1a", 0.8957, 0.0671, 0.6572], ["O", "1a", 0.9011, 0.4884, 0.9285], ["O", "1a", 0.9014, 0.5335, 0.3259], ["O", "1a", 0.903, 0.9671, 0.2608], ["O", "1a", 0.9279, 0.4038, 0.0701], ["O", "1a", 0.9465, 0.9344, 0.8699], ["O", "1a", 0.9655, 0.4145, 0.534], ["O", "1a", 0.9684, 0.7486, 0.9699], ["O", "1a", 0.9691, 0.2234, 0.9701], ["O", "1a", 0.9747, 0.2181, 0.4702], ["O", "1a", 0.9746, 0.883, 0.3982], ["O", "1a", 0.9812, 0.247, 0.6426], ["O", "1a", 0.9853, 0.236, 0.7972], ["O", "1a", 0.9874, 0.6957, 0.471], ["O", "1a", 0.9923, 0.7348, 0.799], ["O", "1a", 0.9978, 0.714, 0.645], ["O", "1a", 0.9995, 0.2037, 0.1427]]}}, "measured": ["The calculation began from the structure of COD 4121298 (Journal of the American Chemical Society, 2013, doi:10.1021/ja410543w)."], "notes_on_the_results": {"notes": ["Relaxed Na₂Be₄(B₂O₅)(BO₃)₂: space group P1, 168 atoms in the primitive cell, 9.63 Å³ per atom, 2.47 g/cm³", "Neighbours: Na1 has 7 O (3 at 2.24 to 2.28 and 4 at 2.71 to 3.16 Å) and 2 Be at 3.03 and 3.11 Å [2 more O at 3.29 to 3.37 Å]. Na2 has 6 O (5 at 2.34 to 2.64 and 1 at 2.98 Å) and 1 Be at 2.94 Å [1 more O at 3.27 Å]. Na3 has 6 O (3 at 2.26 to 2.30 and 3 at 2.66 to 2.78 Å) [1 more O at 3.27 Å]. Na4 has 6 O at 2.34 to 2.88 Å [3 more O at 3.30 to 3.36 Å]. Na5 has 7 O (3 at 2.25 to 2.33 and 4 at 2.64 to 2.76 Å) [1 more O at 3.25 Å]. Na6 has 7 O (4 at 2.32 to 2.60 and 3 at 2.93 to 2.97 Å) [1 more O at 3.24 Å]. Na7 has 7 O at 2.32 to 3.10 Å and 1 Be at 3.10 Å [1 more O at 3.30 Å]. Na8 has 7 O (6 at 2.28 to 2.57 and 1 at 2.97 Å) and 1 Be at 2.91 Å [2 more O at 3.29 to 3.30 Å]. Na9 and Na12 have 6 O at 2.27 to 2.84 Å [more O from 3.18 Å]. Na10 has 7 O (3 at 2.33 to 2.40 and 4 at 2.69 to 2.97 Å) [1 more O at 3.33 Å]. Na11 has 6 O (3 at 2.32 to 2.39 and 3 at 2.72 to 2.96 Å) [1 more O at 3.21 Å]. Na13 has 7 O (4 at 2.28 to 2.52 and 3 at 2.91 to 2.99 Å) [2 more O at 3.29 to 3.37 Å]. Na14 has 7 O (3 at 2.24 to 2.25 and 4 at 2.66 to 3.11 Å) and 1 Be at 2.98 Å [1 more O at 3.24 Å]. Na15 has 5 O (3 at 2.21 to 2.24 and 2 at 2.67 to 2.70 Å) [1 more O at 3.08 Å]. Na16 has 8 O at 2.35 to 3.08 Å and 1 Be at 3.00 Å [2 more O at 3.49 to 3.51 Å]. Be1 to Be32 have 4 O at 1.57 to 1.68 Å [BeO₄ tetrahedron, angles 104 to 119°]. B1 to B32 have 3 O at 1.35 to 1.40 Å. O1 to O3, O6, O11, O12, O14, O17, O38, O40, O43, O47, O51, O59 to O62, O64, O81, O83 and O88 have 1 B at 1.36 to 1.37 Å and 2 Be at 1.63 to 1.67 Å. O4, O7, O21, O25, O26, O31, O33, O36 and O54 have 1 B at 1.35 Å, 1 Be at 1.58 to 1.61 Å and 2 Na (1 at 2.24 to 2.29 and 1 at 2.72 to 3.05 Å). O5, O20, O28, O32, O34, O48, O65, O70, O72, O74, O78 and O82 have 1 B at 1.35 to 1.36 Å, 1 Be at 1.57 to 1.61 Å and 2 Na at 2.27 to 2.57 Å. O8, O10, O16, O23, O35, O37, O41, O42, O45, O52, O53, O56, O57, O80 and O84 to O86 have 1 B at 1.36 to 1.38 Å, 2 Be at 1.62 to 1.68 Å and 1 Na at 2.67 to 2.99 Å. O9, O24, O27, O49, O68 and O71 have 1 B at 1.35 to 1.36 Å, 1 Be at 1.60 to 1.61 Å and 3 Na (1 at 2.28 to 2.36 and 2 at 2.61 to 2.91 Å). O13, O39, O44, O58, O79 and O87 have 1 B at 1.37 to 1.38 Å, 2 Be at 1.63 to 1.68 Å and 1 Na at 2.48 to 2.66 Å. O15, O19, O46 and O50 have 1 B at 1.36 to 1.37 Å, 2 Be at 1.62 to 1.68 Å and 1 Na at 3.08 to 3.16 Å. O18, O22, O29, O30, O63, O66, O73 and O75 have 2 B at 1.39 to 1.40 Å (131 to 140° apart) and 1 Na at 2.21 to 2.35 Å. O55, O67, O69, O76 and O77 have 1 B at 1.35 to 1.36 Å, 1 Be at 1.59 to 1.60 Å and 2 Na (1 at 2.24 to 2.28 and 1 at 2.60 to 2.69 Å). The shortest Be–Be distance is 2.72 Å, Na–B 2.73 Å and Na–Na 3.28 Å.", "DFT ends in this structure both from the starting structure and from a learned potential's guess. Those two relaxations were in r²SCAN, from whose result HSE06 went on.", "Formation energy: −2.605 eV per atom, from bcc Na (space group Im-3m), hcp Be (space group P6_3/mmc), α-rhombohedral B (space group R-3m) and O₂ molecules.", "Magnetism: no moments.", "r²SCAN had relaxed the crystal to 9.55 Å³ per atom.", "Band gap (HSE06): no result, since the search for the band edges couldn't be completed."]}, "run_times": {"this_calculation": ["The learned potential PET-MAD, first guess at the structure, which DFT may not use (168 atoms): 5.6 min on 4 vCPUs (AMD EPYC).", "VASP, r²SCAN single point, 3 runs (168 atoms): from 16 min (1 k-point) to 93 min (4 k-points, spin-polarised, light settings) on 16 vCPUs (AMD EPYC), summing to 2.9 h.", "VASP, r²SCAN single point, 2 runs (168 atoms, 12 k-points): 35 to 41 min each on 32 vCPUs (AMD EPYC).", "The learned potential PET-OMat, finite-difference Hessian to precondition DFT's relaxation, 3 runs (168 atoms): 4.9 to 7.0 min each on 4 vCPUs, summing to 17 min.", "VASP, r²SCAN relaxation, 2 runs (168 atoms, 4 k-points): 96 min (6 steps) and 5.6 h (4 steps) on 32 vCPUs (AMD EPYC).", "VASP, HSE06 relaxation (168 atoms, 1 k-point, 7 steps): 7.5 h on 32 vCPUs (Intel Xeon).", "VASP, r²SCAN single point with band energies (168 atoms, 8 k-points, bands at 74 k-points): 4.8 h on 32 vCPUs (AMD EPYC).", "Together these used 709 vCPU-hours."]}}